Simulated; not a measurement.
{"material": "amorphous SiO₂/largely crystalline HfO₂ with an oxide layer of 75% Nb and 25% Y", "family": "dipole layers between amorphous silica and largely crystalline hafnia", "design": {"dopant": "Y", "codopant": "Nb", "share": 75}, "added_cations_1e14_per_cm2": {"Nb": 5.44, "Y": 1.81}, "method": "Learned potentials made this structure. NEP89 quenched the two films, and PET-MAD relaxed them, and then, with every mass set to 25 u, melted the middle of the stack at 5000 K, held it at 3200 K for 4.5 ps, cooled it to 1400 K in 9 ps and then to 100 K, and relaxed it. r²SCAN at 500 eV (PAW, Γ point, dipole correction) then relaxed it for up to 12 steps, towards 0.12 eV/Å. Atoms tagged 0 stayed where the potentials put them, and those tagged 2 moved as one body. The undoped stacks' and crystalline oxides' values were calculated beforehand in the DFT code, with the same PAW files. A threshold shift is the vacuum step of a blank, which is the same stack with a layer of HfO₂, less this stack's.", "check_against_measurements": "This method missed its check: for six elements, differences between mean shifts were 0.32 V off, where 0.25 was allowed and predicting no change gives 0.44. That supports a large change's direction, and not its size. The other quantities are unchecked. No measured shift was compared for Nb. Measured with Y alone, in other stacks: −0.14 V for 0.1 nm of its oxide, and −0.22 V for 0.7 nm (Zheng et al., IEEE Transactions on Electron Devices, 2022).", "limits": "There is no silicon channel, gate metal or fixed charge, and the layer was put at the interface by hand. The potentials have no explicit long-range electrostatics. PET-MAD's energies favour large dipoles more than r²SCAN's do, so it probably exaggerates differences between layers. The slab's free faces can set its gap. The melt's height is fixed by an assumed volume for each oxide, which the added thickness mostly repeats.", "note": "This is one small glass. Its step scatters from glass to glass by 0.6 to 1.2 V, depending on the layer, so only the mean of many is a prediction. A state's shares are as the DFT code divides it among the atoms, and another division would give other shares.", "zero_of_the_shifts": "The blank only adds HfO₂ to HfO₂, which should shift nothing, yet its vacuum step lies 0.26 ± 0.05 V from that of the stack with no layer, for an unknown cause. So the zero of these shifts is unsure by about that much, and those from the blank were mostly more negative than the measured ones. This layer's mean shift is negative from the blank and positive from the stack with no layer, so the calculation doesn't show which way it moves a threshold.", "threshold_shift_of_all_cells_V": {"mean": -0.268, "standard_error": 0.062, "cells": 126, "mean_from_the_stack_with_no_layer": 0.007}, "r2SCAN": {"vacuum_step_hafnia_less_silica_eV": -1.2, "slab_gap_eV": 2.973, "highest_filled_state_shares": {"O": 0.95, "Si": 0.0, "Hf": 0.05, "Nb": 0.0, "Y": 0.0}, "lowest_empty_state_shares": {"O": 0.3, "Si": 0.0, "Hf": 0.02, "Nb": 0.67, "Y": 0.01}, "threshold_shift_V": -0.475, "largest_force_left_eV_per_angstrom": 0.104, "dopants": {"Nb": {"effective_coordination_number": 4.6, "oxygen_bond_angstrom": 1.916, "share_of_its_oxygens_on_Si": 0.2, "share_of_its_oxygens_on_Hf": 0.72}, "Y": {"effective_coordination_number": 4.62, "oxygen_bond_angstrom": 2.218, "share_of_its_oxygens_on_Si": 0.5, "share_of_its_oxygens_on_Hf": 0.4}}, "Si_O_Si_bridges": 43, "oxygens_on_one_Si": 10, "O_O_bonds": 0}, "structure_from_the_learned_potentials": {"cell_angstrom": [10.5, 10.5, 30.0], "elements": "O O O Si O O O Si Si Si O O O O Si O O O O O O O O O O Si Si O O O Si Si O Si O O Si O O O Si Si Si O Si O O Si O O O O O O O O Si O Si O O Si Si O Si O Si Si O Si O O O Hf O O Hf O O Hf O O O Hf O O Hf Hf Hf O O Hf Hf O O O Hf Hf O O O O O O O Hf O Hf Hf Hf O O O O O O O Hf O O Hf O O Hf O Hf O O O Hf Hf O Hf O O O O O O O O Hf Hf O Nb O O Y O O O Nb Nb Nb O O O O Y O Nb O O O O O O Nb O O", "tags": "10011101101011011000001010011010111000100000101001110010001011000011011122122111111212222111221121222212211112121222111122112111111121211222212111111111111111111111111111", "positions_angstrom": [[3.206, 10.058, 12.388], [8.244, 7.063, 5.255], [1.873, 1.411, 7.074], [3.514, 3.401, 12.286], [1.081, 6.316, 12.764], [2.302, 6.219, 10.258], [1.326, 9.439, 7.343], [5.226, 6.7, 12.378], [9.943, 2.79, 9.633], [7.905, 9.722, 8.55], [3.696, 4.632, 13.283], [9.821, 8.393, 6.533], [8.596, 8.763, 12.124], [2.142, 2.634, 12.687], [4.308, 3.884, 6.463], [0.928, 0.503, 11.572], [7.846, 4.091, 11.748], [9.495, 9.501, 8.88], [7.973, 9.884, 5.339], [5.726, 4.216, 5.74], [7.394, 2.097, 5.607], [3.8, 10.243, 7.568], [10.034, 2.568, 12.71], [7.485, 3.846, 7.656], [7.31, 5.59, 9.583], [7.238, 3.66, 6.043], [0.405, 1.994, 6.823], [0.831, 2.815, 10.438], [5.548, 5.346, 11.555], [1.698, 5.361, 7.81], [2.748, 9.846, 13.984], [2.68, 9.256, 8.191], [3.497, 3.744, 10.701], [2.052, 9.87, 11.259], [8.812, 2.008, 10.535], [7.784, 0.582, 7.669], [1.443, 4.853, 6.279], [3.001, 4.612, 5.769], [5.934, 3.342, 9.992], [8.394, 4.509, 5.265], [8.338, 4.94, 8.514], [3.43, 1.327, 7.463], [1.965, 6.646, 8.749], [0.536, 7.417, 8.806], [7.17, 9.018, 11.483], [4.382, 4.26, 8.067], [9.491, 4.309, 9.436], [0.031, 8.687, 7.936], [7.431, 8.528, 7.511], [2.524, 9.816, 9.721], [1.208, 9.395, 14.079], [6.084, 1.751, 17.576], [0.649, 3.451, 6.186], [0.347, 5.81, 5.476], [7.127, 9.595, 9.946], [4.195, 2.248, 6.376], [9.213, 5.822, 5.791], [9.158, 5.789, 7.418], [6.681, 4.598, 10.725], [9.852, 1.128, 5.943], [3.676, 7.136, 12.241], [0.87, 2.101, 11.889], [8.248, 0.815, 6.115], [3.086, 7.684, 8.13], [8.273, 8.459, 6.096], [10.147, 2.132, 8.218], [2.143, 6.893, 11.736], [4.399, 3.325, 9.42], [3.798, 1.894, 8.936], [8.563, 2.661, 12.022], [1.402, 8.391, 11.489], [6.202, 7.742, 11.65], [9.085, 1.095, 22.47], [5.161, 9.932, 23.17], [9.624, 7.826, 19.048], [3.887, 2.789, 24.368], [5.36, 6.252, 22.858], [3.688, 8.831, 14.769], [9.421, 7.78, 21.945], [1.628, 4.331, 20.442], [3.12, 8.283, 19.059], [5.468, 6.382, 16.493], [8.716, 9.772, 20.862], [2.78, 7.815, 24.114], [2.92, 2.905, 19.856], [0.993, 4.465, 22.675], [5.254, 2.719, 22.828], [7.714, 1.052, 24.006], [0.323, 6.461, 22.658], [3.058, 0.852, 14.627], [5.949, 7.486, 19.392], [7.359, 0.727, 20.477], [2.54, 4.468, 23.977], [3.341, 9.77, 24.563], [8.842, 3.852, 22.076], [7.039, 7.043, 21.854], [10.422, 2.663, 22.935], [2.031, 1.024, 20.282], [5.96, 8.201, 23.659], [6.809, 6.04, 24.355], [3.747, 4.372, 22.332], [6.275, 4.438, 22.451], [7.811, 7.044, 17.274], [8.674, 9.573, 23.968], [1.086, 8.41, 23.205], [9.971, 1.377, 17.533], [1.111, 9.634, 20.798], [4.886, 9.274, 19.417], [8.506, 3.916, 19.997], [7.936, 7.674, 23.529], [6.086, 2.438, 20.428], [9.083, 2.722, 24.487], [0.558, 3.15, 17.144], [1.41, 2.798, 24.54], [1.511, 6.224, 24.419], [1.064, 0.806, 22.999], [10.308, 4.4, 19.686], [7.85, 7.942, 20.253], [4.931, 4.465, 18.631], [3.94, 0.54, 19.698], [10.172, 9.902, 22.406], [3.814, 7.842, 22.456], [2.048, 5.262, 18.617], [4.717, 2.508, 18.893], [6.098, 0.109, 24.745], [6.314, 5.816, 18.359], [5.953, 9.544, 21.155], [0.847, 2.475, 21.103], [7.547, 4.086, 17.996], [1.201, 8.056, 19.587], [4.21, 5.101, 15.125], [6.938, 10.012, 18.919], [7.847, 4.366, 23.853], [7.821, 5.802, 19.8], [6.378, 0.991, 22.441], [1.311, 6.464, 20.857], [5.973, 0.788, 15.078], [6.608, 2.805, 24.336], [9.239, 6.098, 23.865], [3.764, 0.993, 22.492], [3.966, 6.08, 24.377], [6.721, 10.438, 16.849], [2.64, 1.188, 24.138], [7.702, 4.86, 15.4], [2.238, 1.923, 15.957], [0.886, 0.781, 18.771], [8.938, 9.808, 17.067], [3.31, 8.167, 16.711], [9.07, 7.571, 15.152], [1.006, 8.338, 17.427], [6.731, 8.762, 15.437], [9.655, 8.003, 17.05], [1.353, 4.922, 16.96], [7.11, 7.012, 15.422], [4.717, 2.325, 12.565], [5.649, 6.442, 13.964], [6.261, 10.139, 12.293], [5.359, 3.58, 15.647], [10.305, 8.05, 13.255], [0.714, 0.853, 16.061], [7.15, 3.343, 16.313], [7.576, 1.915, 13.062], [2.478, 3.806, 15.557], [5.008, 9.481, 17.388], [8.323, 1.856, 16.259], [3.312, 1.8, 17.37], [2.747, 6.147, 16.098], [5.914, 1.105, 13.316], [10.438, 6.02, 16.771], [8.686, 1.896, 19.355]]}, "structure_after_r2SCAN": {"cell_angstrom": [10.5, 10.5, 30.0], "elements": "O O O Si O O O Si Si Si O O O O Si O O O O O O O O O O Si Si O O O Si Si O Si O O Si O O O Si Si Si O Si O O Si O O O O O O O O Si O Si O O Si Si O Si O Si Si O Si O O O Hf O O Hf O O Hf O O O Hf O O Hf Hf Hf O O Hf Hf O O O Hf Hf O O O O O O O Hf O Hf Hf Hf O O O O O O O Hf O O Hf O O Hf O Hf O O O Hf Hf O Hf O O O O O O O O Hf Hf O Nb O O Y O O O Nb Nb Nb O O O O Y O Nb O O O O O O Nb O O", "tags": "10011101101011011000001010011010111000100000101001110010001011000011011122122111111212222111221121222212211112121222111122112111111121211222212111111111111111111111111111", "positions_angstrom": [[3.144, 10.056, 12.398], [8.244, 7.063, 5.255], [1.873, 1.411, 7.074], [3.504, 3.4, 12.287], [1.023, 6.294, 12.74], [2.289, 6.214, 10.257], [1.326, 9.439, 7.343], [5.172, 6.714, 12.37], [9.936, 2.796, 9.628], [7.905, 9.722, 8.55], [3.672, 4.634, 13.281], [9.821, 8.393, 6.533], [8.523, 8.683, 12.104], [2.135, 2.624, 12.67], [4.308, 3.884, 6.463], [0.889, 0.504, 11.556], [7.846, 4.128, 11.748], [9.495, 9.501, 8.88], [7.973, 9.884, 5.339], [5.726, 4.216, 5.74], [7.394, 2.097, 5.607], [3.8, 10.243, 7.568], [10.031, 2.592, 12.706], [7.485, 3.846, 7.656], [7.309, 5.6, 9.578], [7.238, 3.66, 6.043], [0.405, 1.994, 6.823], [0.823, 2.816, 10.431], [5.538, 5.368, 11.551], [1.698, 5.361, 7.81], [2.665, 9.856, 13.987], [2.68, 9.256, 8.191], [3.498, 3.748, 10.701], [2.009, 9.859, 11.256], [8.797, 2.034, 10.54], [7.784, 0.582, 7.669], [1.443, 4.853, 6.279], [3.001, 4.612, 5.769], [5.935, 3.352, 9.997], [8.394, 4.509, 5.265], [8.338, 4.94, 8.514], [3.43, 1.327, 7.463], [1.965, 6.646, 8.749], [0.536, 7.417, 8.806], [7.111, 9.016, 11.464], [4.382, 4.26, 8.067], [9.495, 4.317, 9.432], [0.031, 8.687, 7.936], [7.431, 8.528, 7.511], [2.504, 9.812, 9.722], [1.134, 9.361, 14.064], [5.985, 1.749, 17.562], [0.649, 3.451, 6.186], [0.347, 5.81, 5.476], [7.111, 9.608, 9.935], [4.195, 2.248, 6.376], [9.213, 5.822, 5.791], [9.158, 5.789, 7.418], [6.671, 4.62, 10.724], [9.852, 1.128, 5.943], [3.614, 7.128, 12.261], [0.858, 2.102, 11.877], [8.248, 0.815, 6.115], [3.086, 7.684, 8.13], [8.273, 8.459, 6.096], [10.147, 2.132, 8.218], [2.096, 6.884, 11.73], [4.4, 3.326, 9.422], [3.798, 1.894, 8.936], [8.558, 2.696, 12.024], [1.356, 8.38, 11.477], [6.076, 7.794, 11.603], [8.921, 1.058, 22.498], [4.997, 9.894, 23.199], [9.511, 7.796, 19.089], [3.723, 2.752, 24.396], [5.196, 6.215, 22.886], [3.61, 8.856, 14.787], [9.253, 7.745, 21.985], [1.506, 4.282, 20.479], [2.986, 8.242, 19.094], [5.428, 6.296, 16.48], [8.57, 9.726, 20.885], [2.616, 7.778, 24.143], [2.828, 2.869, 19.905], [0.829, 4.428, 22.703], [5.09, 2.682, 22.856], [7.55, 1.015, 24.034], [0.159, 6.424, 22.686], [2.907, 0.864, 14.637], [5.851, 7.462, 19.376], [7.226, 0.688, 20.511], [2.376, 4.431, 24.006], [3.177, 9.732, 24.591], [8.687, 3.81, 22.096], [6.869, 7.002, 21.879], [10.258, 2.626, 22.963], [1.94, 0.996, 20.362], [5.796, 8.163, 23.688], [6.645, 6.002, 24.383], [3.583, 4.335, 22.36], [6.111, 4.4, 22.479], [7.734, 7.01, 17.29], [8.51, 9.536, 23.996], [0.922, 8.373, 23.233], [9.887, 1.329, 17.551], [0.967, 9.6, 20.831], [4.748, 9.227, 19.446], [8.374, 3.86, 20.01], [7.772, 7.637, 23.558], [5.977, 2.419, 20.447], [8.919, 2.685, 24.516], [0.503, 3.102, 17.081], [1.246, 2.761, 24.568], [1.347, 6.186, 24.447], [0.9, 0.769, 23.028], [10.186, 4.3, 19.698], [7.725, 7.874, 20.289], [4.835, 4.431, 18.625], [3.829, 0.509, 19.716], [10.008, 9.865, 22.434], [3.65, 7.805, 22.484], [1.95, 5.171, 18.642], [4.61, 2.479, 18.912], [5.934, 0.072, 24.774], [6.215, 5.788, 18.358], [5.789, 9.501, 21.19], [0.759, 2.446, 21.17], [7.447, 4.063, 18.013], [1.065, 8.033, 19.628], [4.146, 5.078, 15.151], [6.778, 10.002, 18.952], [7.683, 4.328, 23.881], [7.716, 5.768, 19.826], [6.214, 0.954, 22.469], [1.146, 6.426, 20.881], [5.94, 0.775, 15.076], [6.444, 2.767, 24.364], [9.075, 6.061, 23.894], [3.6, 0.956, 22.52], [3.802, 6.043, 24.405], [6.571, 10.396, 16.892], [2.476, 1.151, 24.167], [7.621, 4.845, 15.417], [2.118, 1.922, 16.002], [0.778, 0.823, 18.852], [8.81, 9.793, 17.116], [3.084, 8.242, 16.721], [8.978, 7.571, 15.162], [0.869, 8.375, 17.483], [6.622, 8.724, 15.505], [9.529, 7.982, 17.086], [1.286, 4.912, 16.966], [7.04, 6.984, 15.418], [4.704, 2.321, 12.564], [5.613, 6.457, 13.946], [6.276, 10.17, 12.3], [5.287, 3.54, 15.584], [10.232, 8.003, 13.245], [0.66, 0.741, 16.149], [7.07, 3.318, 16.324], [7.574, 1.958, 13.075], [2.433, 3.814, 15.589], [4.854, 9.461, 17.41], [8.285, 1.889, 16.262], [3.218, 1.772, 17.387], [2.689, 6.159, 16.164], [5.924, 1.133, 13.324], [10.383, 6.047, 16.806], [8.545, 1.85, 19.386]]}, "run_times": ["melt and quench of 2 cells with the learned potential PET-MAD, 64 runs (170 atoms): 3,307 to 7,091 s each on 4 vCPUs (AMD EPYC, Intel Xeon).", "r²SCAN relaxation, 127 runs (170 atoms): 112 to 1,051 s each on 16 vCPUs (AMD EPYC, Intel Xeon).", "HSE06 single point, 4 runs (170 atoms): 429 to 949 s each on 16 vCPUs (AMD EPYC, Intel Xeon)."]}